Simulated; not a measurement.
{"formula": "Y8PTe3Se3", "space_group": "R-3m", "property": "relaxed structure and formation energy", "method": {"name": "r²SCAN+rVV10", "program": "dft"}, "notes": ["A learned potential took the relaxation's first steps, and DFT finished it. No distortion of lower symmetry was looked for, except any that an order of spins or orbitals brings, so the crystal may be unstable against one.", "The values with spin–orbit coupling rest on a further run, with no atom moved. All the others leave it out.", "The hull is built from a list of measured and predicted phases of these elements, in the same method. Most of those were relaxed by a learned potential and then loosely by DFT, which in a few left the potential's cell as it was.", "In our tests the cohesive energies of 22 transition metals missed by 0.4 eV per atom on average, and a compound carries its elements' errors in proportion.", "The states at the Fermi level are averaged over about 0.1 eV.", "A label such as Y1 counts that element's sites, in the structure's order.", "Our list of phases has no other structure of this formula, so none was compared."], "values": {"formation_energy_eV_per_atom": -1.687, "energy_above_hull_meV_per_atom": 67, "cohesive_energy_eV_per_atom": 5.28, "band_gap_eV": 0.0, "states_at_fermi_level_per_eV_per_atom": 0.34, "unenhanced_sommerfeld_coefficient_mJ_per_K2_per_mol_of_atoms": 0.8, "density_g_per_cm3": 5.53, "volume_Å3_per_atom": 27.26, "magnetic_order": "none", "formation_energy_with_spin_orbit_eV_per_atom": -1.683, "band_gap_with_spin_orbit_eV": 0.0, "states_at_fermi_level_with_spin_orbit_per_eV_per_atom": 0.34, "dimensions_of_bonding": 3, "is_polar": false, "nearest_neighbours_Å": {"Y–P": 2.75, "Y–Se": 2.81, "Y–Te": 3.06}, "neighbours": {"Y1": "3 Se at 2.81 Å and 3 Te at 3.10 Å [YSe₃Te₃ octahedron, angles 83 to 94°]", "Y2": "1 P at 2.75 Å, 2 Se at 2.85 Å and 2 Te at 3.06 Å [YPSe₂Te₂ square pyramid]", "P": "6 Y at 2.75 Å", "Te": "6 Y (4 at 3.06 and 2 at 3.10 Å)", "Se": "6 Y (2 at 2.81 and 4 at 2.85 Å)"}, "shortest_distances_of_other_pairs_Å": {"Y–Y": 3.78}, "lowest_mixture_of_other_formulas": [{"formula": "Y2TeSe", "space_group": "P6_3/mmc", "share_of_atoms": 0.667, "formation_energy_eV_per_atom": -1.85, "structure_is_by_analogy": true}, {"formula": "Y2PSe", "space_group": "R-3m", "share_of_atoms": 0.133, "formation_energy_eV_per_atom": -2.07, "structure_is_by_analogy": true}, {"formula": "Y2PTe", "space_group": "P6_3/mmc", "share_of_atoms": 0.133, "formation_energy_eV_per_atom": -1.838, "structure_is_by_analogy": true}, {"formula": "Y", "share_of_atoms": 0.067}], "energy_above_that_mixture_meV_per_atom": 67}, "structure": {"cell": {"a": 8.245, "c": 20.84}, "sites": [["Y", "6c", 0, 0, 0.2618], ["Y", "18h", 0.161, 0.839, 0.0721], ["P", "3a", 0, 0, 0], ["Te", "9d", 0.5, 0, 0.5], ["Se", "9e", 0.5, 0, 0]], "relaxed_in": "r²SCAN+rVV10", "before_relaxation": {"source": "a calculated one from the Alexandria database", "space_group": "R-3m", "cell": {"a": 8.304, "c": 20.967}, "sites": [["Y", "6c", 0, 0, 0.2616], ["Y", "18h", 0.1596, 0.8404, 0.0717], ["P", "3a", 0, 0, 0], ["Te", "9d", 0.5, 0, 0.5], ["Se", "9e", 0.5, 0, 0]]}}, "notes_on_the_results": {"notes": ["Through its 3 Te and 3 Se, Y1 shares edges with 12 Y, and corners with 6 Y (Y–Se/Te–Y 180°). Through its 1 P, 2 Te and 2 Se, Y2 shares edges with 8 Y, and corners with 9 Y (Y–Se/Te/P–Y 97 to 180°).", "The formation energy is relative to hcp Y (ferromagnetic in r²SCAN+rVV10, unlike the real metal; the moments lower that metal by about 40 meV per Y atom), black P (measured enthalpies usually start from red P or else from white P, which lies higher), trigonal Te and trigonal Se.", "No lower state came from starting with parallel spins."], "on_the_method": {"known_error": "On compounds with a large volume per atom in our tests, it missed measured formation enthalpies by 0.06 eV per atom and volumes by 1.7% on average. Its competing phases and elements may have used any of our builds. Put on one zero, their energies agreed within 0.13 meV per atom in nine of ten, but about one magnetic run in fifty ended in another state."}}, "run_times": {"relaxation_and_ground_state": ["The learned potential PET-MAD, first guess at the structure, which DFT may not use (15 atoms): 13 s on 4 vCPUs (AMD EPYC).", "r²SCAN+rVV10 single point, 2 runs (15 atoms): 18 s (108 k-points, light settings) and 23 s (3×3×3 k-mesh, spin-polarised) on 4 vCPUs (Intel Xeon).", "r²SCAN+rVV10 single point, 3 runs (15 atoms): from 6 s (108 k-points, spin-polarised, light settings) to 13 s (6×6×6 k-mesh) on 16 vCPUs, summing to 30 s.", "r²SCAN+rVV10 relaxation (15 atoms, 98 k-points, 6 steps): 13 s on 16 vCPUs (Intel Xeon).", "r²SCAN+rVV10 single point with band energies (15 atoms, 5×5×5 k-mesh, bands at 65 k-points): 15 s on 16 vCPUs (Intel Xeon).", "r²SCAN+rVV10 single point with density of states (15 atoms, 4×4×4 k-mesh, 8×8×8 k-mesh for the density of states): 16 s on 16 vCPUs (Intel Xeon).", "r²SCAN+rVV10+SOC single point with density of states (15 atoms, 4×4×4 k-mesh, 8×8×8 k-mesh for the density of states): 61 s on 16 vCPUs (Intel Xeon).", "Together these used 40 vCPU-minutes."]}}